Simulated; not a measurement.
{"material": "ScIr on SiGe(001)", "family": "metallic compounds on silicon and germanium", "design": {"semiconductor": "SiGe", "face": "(001)", "contact": "ScIr"}, "name": "ScIr on SiGe(001)", "semiconductor": "SiGe", "semiconductor_face": "(001)", "contact": "ScIr", "contact_structure": "relaxed from COD 1537629", "contact_space_group": "Pm-3m", "spin": "none, so any magnetic order is left out", "terminating_element": null, "segregated_element": null, "method": "Periodic cells of alternating semiconductor and contact, each with two interfaces and its own orientation of the contact, which takes the strain. The learned potential PET-MAD chose each cell's endings and arrangement. Our DFT code then relaxed all but the semiconductor's middle in r²SCAN (PAW, 480 eV). A barrier joins r²SCAN's Fermi level to the bulk's HSE06 band edges through the electrostatic potential in that middle, with spin–orbit coupling in the valence edge. It and the interface energy are means of the cell's two interfaces. The interface energy is against the bulk semiconductor and the strained contact, whose strain energy is the learned potential's, at the chemical potentials given, which are in the middle of any range that is left free, and against the pure element for any added atoms. That with no reservoir has each cell at the potentials that favour it least, of those that the two crystals allow. A relaxation has settled once its forces are under 0.12 eV/Å and the next step promises under 0.03 eV, or once they are under 0.35 eV/Å and two steps have gained under 0.03 eV.", "check_against_measurements": {"summary": "This method failed its comparison with measurements on such contacts. Against published barriers of 12 compound contacts on Si and Ge, half of them sputtered nitrides and most with one reading, it was 0.30 eV off (root mean square). The difference between two contacts was 0.36 eV off, which is worse than the 0.26 eV of predicting none, and had the right sign in only 7 of 18 pairs that differ by 0.2 eV or more. Three of the nitrides, including the worst miss, had an amorphous layer at the interface, which the calculation lacks, but it fails without them too. SiGe and interface energies are unchecked. So these values are this method's, and aren't known to be a real contact's.", "properties": {}}, "notes": ["every interface is clean and at 0 K; the search lets the outer 3 to 4 Å of each crystal mix, which for a reactive metal can take up most or all of the contact, as that may be only 11 Å thick", "the search is short and can miss the lowest arrangement, and the barriers have no image lowering or band bending", "the k-mesh is shifted to leave out the zone's centre, so states at a band's very edge aren't sampled; a negative barrier means that the Fermi level lies in the band, and its size is rough", "VASP supplied the band edges' small steps from the k-mesh to the true extrema, and the spin–orbit shift", "SiGe is an ordered crystal, which stands for the alloy with equal parts"], "caution": "Some of these results are doubtful; see the notes after them.", "electron_barrier_eV": 0.41, "hole_barrier_eV": 0.62, "hse06_band_gap_eV": 1.03, "interface_energy_J_per_m2": 0.61, "interface_energy_with_no_reservoir_J_per_m2": 0.96, "values_are": "means over the cells", "cells_without_a_result": 0, "barrier_standard_error_eV": 0.1, "barrier_standard_error_is": "from the 0.14 eV by which such a contact's cells usually scatter", "chemical_potentials_against_the_elements_eV": {"Si": 0.01, "Ge": 0.01, "Sc": -1.14, "Ir": -1.14}, "cells": [{"contact_face": "(111)", "contact_strains_percent": [3.6, -0.3], "area_angstrom2": 92.2, "formula": "Ge55Ir34Sc37Si59", "electron_barrier_eV": 0.32, "hole_barrier_eV": 0.72, "interface_energy_J_per_m2": 0.47, "k_mesh": [4, 2, 1], "largest_force_eV_per_angstrom": 0.103, "relaxation_settled": true, "thickest_mixed_layer_angstrom": 1.9, "contact_atoms": 71, "contact_atoms_over_3.6_angstrom_from_the_semiconductors": 38, "structure_from_the_learned_potential": {"lattice_angstrom": [[-7.841, 0.0, 0.0], [-3.921, -11.762, 0.0], [1.602, -3.368, 39.369]], "species": ["Sc", "Sc", "Sc", "Sc", "Sc", "Ir", "Ir", "Ir", "Ir", "Ir", "Sc", "Sc", "Sc", "Sc", "Sc", "Ir", "Ir", "Ir", "Ir", "Si", "Si", "Si", "Si", "Si", "Ge", "Sc", "Ge", "Ge", "Ge", "Ge", "Ge", "Si", "Si", "Si", "Si", "Si", "Si", "Ge", "Ge", "Ge", "Ge", "Ge", "Ge", "Si", "Si", "Si", "Si", "Si", "Si", "Ge", "Ge", "Ge", "Ge", "Ge", "Ge", "Si", "Si", "Si", "Si", "Si", "Si", "Ge", "Ge", "Ge", "Ge", "Ge", "Ge", "Si", "Si", "Si", "Si", "Si", "Si", "Ge", "Ge", "Ge", "Ge", "Ge", "Ge", "Si", "Si", "Si", "Si", "Si", "Si", "Ge", "Ge", "Ge", "Ge", "Ge", "Ge", "Si", "Si", "Si", "Si", "Si", "Si", "Ge", "Ge", "Ge", "Ge", "Ge", "Ge", "Si", "Si", "Si", "Si", "Si", "Si", "Ge", "Ge", "Ge", "Ge", "Ge", "Ge", "Si", "Si", "Si", "Si", "Si", "Si", "Ge", "Ge", "Ge", "Ge", "Ge", "Ge", "Si", "Si", "Sc", "Si", "Sc", "Si", "Sc", "Si", "Sc", "Sc", "Sc", "Ge", "Si", "Ir", "Ir", "Ir", "Ir", "Ir", "Sc", "Sc", "Sc", "Sc", "Sc", "Ir", "Ir", "Ir", "Ir", "Ir", "Sc", "Sc", "Sc", "Sc", "Sc", "Ir", "Ir", "Ir", "Ir", "Ir", "Sc", "Sc", "Sc", "Sc", "Sc", "Ir", "Ir", "Ir", "Ir", "Ir", "Sc", "Sc", "Sc", "Sc", "Sc", "Ir", "Ir", "Ir", "Ir", "Ir"], "cartesian_positions_angstrom": [[-7.174, -11.688, -15.601], [-7.197, -2.282, -15.523], [-3.282, -9.349, -15.527], [-3.292, -4.647, -15.412], [-7.236, -7.01, -15.418], [-4.572, -2.282, -14.645], [-8.512, -9.334, -14.571], [-4.476, -11.683, -14.604], [-8.533, -4.515, -14.46], [-4.597, -7.147, -14.46], [-5.883, -4.796, -13.59], [-9.501, -11.682, -13.591], [-1.995, -2.008, -13.53], [-5.972, -9.635, -13.508], [-9.854, -6.834, -13.404], [-3.165, -9.39, -12.758], [-7.074, -2.286, -12.716], [-7.034, -7.326, -12.665], [-3.153, -4.287, -12.628], [-4.596, -2.398, -12.345], [-4.111, -11.72, -12.293], [-8.635, -9.086, -12.227], [-8.601, -4.182, -12.102], [-4.675, -7.508, -12.107], [-3.794, -5.778, -10.65], [-6.016, -3.809, -10.605], [-7.783, -6.041, -10.631], [-3.861, -10.03, -10.433], [-7.845, -1.503, -10.388], [-7.906, -10.415, -10.333], [-3.981, -1.22, -10.325], [-9.743, -5.983, -9.171], [-5.89, -9.872, -9.126], [-1.998, -1.892, -9.109], [-5.807, -5.92, -9.082], [-9.802, -9.899, -8.954], [-5.892, -1.758, -8.88], [-1.95, -3.956, -7.788], [-5.871, -7.897, -7.7], [-9.793, -7.857, -7.678], [-5.874, -3.913, -7.618], [-1.943, -0.002, -7.625], [-9.835, -11.69, -7.41], [-7.836, -7.842, -6.274], [-7.878, -3.915, -6.282], [-3.912, -7.848, -6.272], [-3.871, -3.921, -6.286], [-3.878, 0.005, -6.2], [-0.063, 0.003, -6.171], [-7.841, -5.881, -4.852], [-7.841, -1.96, -4.852], [-3.921, -5.881, -4.852], [-3.921, -1.96, -4.852], [-7.841, -9.802, -4.852], [-3.921, -9.802, -4.852], [-5.881, -9.802, -3.465], [-5.881, -5.881, -3.465], [-9.802, -9.802, -3.465], [-1.96, -5.881, -3.465], [-1.96, -1.96, -3.465], [-5.881, -1.96, -3.465], [-5.881, -7.841, -2.079], [-5.881, -3.921, -2.079], [-9.802, -7.841, -2.079], [-1.96, -3.921, -2.079], [-5.881, -11.762, -2.079], [-9.802, -11.762, -2.079], [-3.921, -11.762, -0.693], [-3.921, -7.841, -0.693], [-7.841, -11.762, -0.693], [-7.841, -7.841, -0.693], [-7.841, -3.921, -0.693], [-3.921, -3.921, -0.693], [-3.921, -9.802, 0.693], [-3.921, -5.881, 0.693], [-7.841, -9.802, 0.693], [-7.841, -5.881, 0.693], [-7.841, -1.96, 0.693], [-3.921, -1.96, 0.693], [-5.881, -1.96, 2.079], [-9.802, -9.802, 2.079], [-1.96, -1.96, 2.079], [-5.881, -9.802, 2.079], [-5.881, -5.881, 2.079], [-1.96, -5.881, 2.079], [-9.802, -11.762, 3.465], [-9.802, -7.841, 3.465], [-5.881, -11.762, 3.465], [-5.881, -7.841, 3.465], [-5.881, -3.921, 3.465], [-1.96, -3.921, 3.465], [-3.921, -3.921, 4.852], [-7.841, -11.762, 4.852], [-7.841, -3.921, 4.852], [-3.921, -11.762, 4.852], [-3.921, -7.841, 4.852], [-7.841, -7.841, 4.852], [-3.928, -1.959, 6.253], [-7.83, -9.809, 6.239], [-7.832, -1.956, 6.243], [-3.933, -9.808, 6.247], [-3.915, -5.876, 6.236], [-7.845, -5.884, 6.231], [-9.796, -9.856, 7.606], [-5.886, -5.889, 7.613], [-9.797, -5.872, 7.626], [-1.953, -1.911, 7.623], [-5.889, -2.003, 7.664], [-5.889, -9.774, 7.664], [-9.814, -7.892, 8.941], [-1.983, -3.865, 8.982], [-5.864, -0.041, 9.049], [-5.842, -11.728, 9.067], [-5.951, -3.984, 9.053], [-5.859, -7.801, 9.054], [-3.941, -4.039, 10.35], [-7.89, -7.715, 10.362], [-3.86, -7.843, 10.402], [-3.898, -0.04, 10.454], [-11.717, -11.723, 10.478], [-7.934, -4.0, 10.47], [-7.817, -9.698, 11.704], [-3.457, -5.915, 11.772], [-4.019, -2.154, 11.79], [-8.732, -5.933, 11.804], [-7.951, -1.919, 11.832], [-3.742, -9.757, 11.878], [-5.752, -9.913, 13.199], [-5.372, -5.838, 13.267], [-3.787, -0.072, 13.394], [-9.671, -9.383, 13.471], [-7.501, -4.127, 13.383], [-5.999, -1.862, 13.452], [-7.386, -7.639, 13.508], [-2.064, -2.262, 13.481], [-0.419, -0.425, 14.497], [-4.306, -8.012, 14.592], [-4.302, -3.596, 14.587], [-8.564, -5.809, 15.157], [-8.411, -10.271, 15.338], [-9.627, -8.087, 15.564], [-1.709, -3.51, 15.499], [-5.928, -10.21, 15.57], [-5.663, -0.711, 15.554], [-5.806, -5.701, 15.634], [-3.043, -0.991, 16.402], [-6.976, -3.238, 16.42], [-3.14, -5.706, 16.561], [-10.967, -10.304, 16.599], [-7.014, -7.956, 16.646], [-0.467, -0.899, 17.3], [-4.374, -3.312, 17.336], [-4.397, -8.012, 17.42], [-8.284, -5.611, 17.58], [-8.294, -10.365, 17.635], [-5.67, -5.629, 18.398], [-1.75, -3.267, 18.309], [-5.681, -0.972, 18.34], [-5.666, -10.373, 18.411], [-9.61, -7.996, 18.461], [-6.976, -3.284, 19.226], [-3.06, -0.943, 19.233], [-10.878, -10.358, 19.333], [-6.975, -8.01, 19.357], [-3.038, -5.648, 19.282], [-4.351, -8.016, 20.239], [-8.258, -5.645, 20.278], [-4.338, -3.294, 20.164], [-0.43, -0.946, 20.179], [-8.266, -10.362, 20.334], [-5.635, -5.658, 21.134], [-1.72, -3.286, 21.078], [-5.654, -0.957, 21.104], [-5.631, -10.352, 21.182], [-9.566, -8.015, 21.202], [-10.872, -10.369, 22.092], [-6.941, -8.01, 22.101], [-3.015, -5.661, 21.996], [-6.912, -3.293, 21.993], [-3.014, -0.946, 22.004], [-4.317, -8.027, 23.044], [-8.227, -5.641, 23.026], [-4.281, -3.302, 22.963], [-0.403, -0.96, 22.999], [-8.247, -10.34, 23.105]]}, "structure_relaxed_in_r2scan": {"lattice_angstrom": [[-7.841, 0.0, 0.0], [-3.921, -11.762, 0.0], [1.595, -3.372, 39.382]], "species": ["Sc", "Sc", "Sc", "Sc", "Sc", "Ir", "Ir", "Ir", "Ir", "Ir", "Sc", "Sc", "Sc", "Sc", "Sc", "Ir", "Ir", "Ir", "Ir", "Si", "Si", "Si", "Si", "Si", "Ge", "Sc", "Ge", "Ge", "Ge", "Ge", "Ge", "Si", "Si", "Si", "Si", "Si", "Si", "Ge", "Ge", "Ge", "Ge", "Ge", "Ge", "Si", "Si", "Si", "Si", "Si", "Si", "Ge", "Ge", "Ge", "Ge", "Ge", "Ge", "Si", "Si", "Si", "Si", "Si", "Si", "Ge", "Ge", "Ge", "Ge", "Ge", "Ge", "Si", "Si", "Si", "Si", "Si", "Si", "Ge", "Ge", "Ge", "Ge", "Ge", "Ge", "Si", "Si", "Si", "Si", "Si", "Si", "Ge", "Ge", "Ge", "Ge", "Ge", "Ge", "Si", "Si", "Si", "Si", "Si", "Si", "Ge", "Ge", "Ge", "Ge", "Ge", "Ge", "Si", "Si", "Si", "Si", "Si", "Si", "Ge", "Ge", "Ge", "Ge", "Ge", "Ge", "Si", "Si", "Si", "Si", "Si", "Si", "Ge", "Ge", "Ge", "Ge", "Ge", "Ge", "Si", "Si", "Sc", "Si", "Sc", "Si", "Sc", "Si", "Sc", "Sc", "Sc", "Ge", "Si", "Ir", "Ir", "Ir", "Ir", "Ir", "Sc", "Sc", "Sc", "Sc", "Sc", "Ir", "Ir", "Ir", "Ir", "Ir", "Sc", "Sc", "Sc", "Sc", "Sc", "Ir", "Ir", "Ir", "Ir", "Ir", "Sc", "Sc", "Sc", "Sc", "Sc", "Ir", "Ir", "Ir", "Ir", "Ir", "Sc", "Sc", "Sc", "Sc", "Sc", "Ir", "Ir", "Ir", "Ir", "Ir"], "cartesian_positions_angstrom": [[-7.197, -11.688, -15.618], [-7.21, -2.288, -15.528], [-3.305, -9.339, -15.536], [-3.306, -4.648, -15.438], [-7.248, -7.008, -15.443], [-4.582, -2.281, -14.658], [-8.528, -9.351, -14.598], [-4.506, -11.7, -14.654], [-8.545, -4.52, -14.478], [-4.616, -7.12, -14.48], [-5.9, -4.772, -13.604], [-9.546, -11.693, -13.648], [-2.004, -2.051, -13.571], [-5.988, -9.623, -13.565], [-9.862, -6.865, -13.471], [-3.196, -9.406, -12.732], [-7.106, -2.325, -12.635], [-7.084, -7.348, -12.682], [-3.175, -4.32, -12.63], [-4.598, -2.382, -12.359], [-4.163, -11.718, -12.368], [-8.671, -9.119, -12.247], [-8.61, -4.219, -12.114], [-4.706, -7.515, -12.125], [-3.82, -5.809, -10.656], [-5.963, -3.745, -10.59], [-7.766, -6.054, -10.64], [-3.84, -10.112, -10.417], [-7.794, -1.399, -10.36], [-7.918, -10.426, -10.336], [-3.964, -1.24, -10.339], [-9.742, -5.991, -9.181], [-5.888, -9.869, -9.131], [-1.971, -1.889, -9.113], [-5.812, -5.91, -9.074], [-9.789, -9.895, -8.929], [-5.874, -1.758, -8.838], [-1.945, -3.959, -7.795], [-5.868, -7.891, -7.702], [-9.794, -7.846, -7.667], [-5.881, -3.927, -7.606], [-1.943, 0.002, -7.627], [-9.813, -11.68, -7.391], [-7.832, -7.843, -6.27], [-7.882, -3.913, -6.28], [-3.912, -7.851, -6.27], [-3.868, -3.922, -6.285], [-3.862, 0.004, -6.185], [-0.056, 0.001, -6.169], [-7.841, -5.881, -4.852], [-7.841, -1.96, -4.852], [-3.921, -5.881, -4.852], [-3.921, -1.96, -4.852], [-7.841, -9.802, -4.852], [-3.921, -9.802, -4.852], [-5.881, -9.802, -3.465], [-5.881, -5.881, -3.465], [-9.802, -9.802, -3.465], [-1.96, -5.881, -3.465], [-1.96, -1.96, -3.465], [-5.881, -1.96, -3.465], [-5.881, -7.841, -2.079], [-5.881, -3.921, -2.079], [-9.802, -7.841, -2.079], [-1.96, -3.921, -2.079], [-5.881, -11.762, -2.079], [-9.802, -11.762, -2.079], [-3.921, -11.762, -0.693], [-3.921, -7.841, -0.693], [-7.841, -11.762, -0.693], [-7.841, -7.841, -0.693], [-7.841, -3.921, -0.693], [-3.921, -3.921, -0.693], [-3.921, -9.802, 0.693], [-3.921, -5.881, 0.693], [-7.841, -9.802, 0.693], [-7.841, -5.881, 0.693], [-7.841, -1.96, 0.693], [-3.921, -1.96, 0.693], [-5.881, -1.96, 2.079], [-9.802, -9.802, 2.079], [-1.96, -1.96, 2.079], [-5.881, -9.802, 2.079], [-5.881, -5.881, 2.079], [-1.96, -5.881, 2.079], [-9.802, -11.762, 3.465], [-9.802, -7.841, 3.465], [-5.881, -11.762, 3.465], [-5.881, -7.841, 3.465], [-5.881, -3.921, 3.465], [-1.96, -3.921, 3.465], [-3.921, -3.921, 4.852], [-7.841, -11.762, 4.852], [-7.841, -3.921, 4.852], [-3.921, -11.762, 4.852], [-3.921, -7.841, 4.852], [-7.841, -7.841, 4.852], [-3.921, -1.958, 6.251], [-7.82, -9.812, 6.242], [-7.823, -1.957, 6.24], [-3.926, -9.812, 6.244], [-3.904, -5.873, 6.233], [-7.837, -5.883, 6.238], [-9.79, -9.863, 7.604], [-5.864, -5.887, 7.61], [-9.792, -5.869, 7.632], [-1.941, -1.916, 7.618], [-5.88, -2.002, 7.66], [-5.874, -9.785, 7.665], [-9.812, -7.9, 8.935], [-1.982, -3.857, 8.991], [-5.853, -0.05, 9.05], [-5.829, -11.74, 9.068], [-5.943, -3.978, 9.05], [-5.826, -7.805, 9.037], [-3.94, -4.026, 10.361], [-7.861, -7.724, 10.307], [-3.838, -7.857, 10.416], [-3.881, -0.055, 10.446], [-11.703, -11.737, 10.485], [-7.925, -3.986, 10.459], [-7.743, -9.699, 11.665], [-3.417, -5.914, 11.756], [-4.052, -2.165, 11.86], [-8.682, -5.956, 11.767], [-7.973, -1.916, 11.885], [-3.686, -9.779, 11.904], [-5.712, -9.89, 13.21], [-5.364, -5.793, 13.243], [-3.818, -0.022, 13.388], [-9.6, -9.254, 13.432], [-7.513, -4.134, 13.387], [-6.026, -1.843, 13.529], [-7.367, -7.635, 13.499], [-2.086, -2.254, 13.529], [-0.478, -0.41, 14.572], [-4.368, -7.949, 14.636], [-4.347, -3.625, 14.616], [-8.546, -5.819, 15.141], [-8.483, -10.245, 15.31], [-9.692, -8.066, 15.565], [-1.732, -3.54, 15.509], [-6.016, -10.185, 15.565], [-5.73, -0.637, 15.565], [-5.821, -5.708, 15.634], [-3.085, -0.991, 16.417], [-6.991, -3.202, 16.416], [-3.129, -5.706, 16.572], [-11.0, -10.264, 16.624], [-7.049, -7.944, 16.644], [-0.483, -0.873, 17.341], [-4.385, -3.324, 17.359], [-4.429, -7.989, 17.453], [-8.298, -5.592, 17.572], [-8.327, -10.369, 17.614], [-5.68, -5.61, 18.406], [-1.761, -3.257, 18.311], [-5.698, -0.962, 18.348], [-5.696, -10.361, 18.411], [-9.63, -7.985, 18.456], [-6.993, -3.284, 19.239], [-3.074, -0.933, 19.242], [-10.895, -10.35, 19.345], [-6.99, -7.992, 19.35], [-3.049, -5.638, 19.299], [-4.368, -8.006, 20.241], [-8.274, -5.636, 20.268], [-4.351, -3.283, 20.16], [-0.446, -0.944, 20.179], [-8.284, -10.352, 20.314], [-5.649, -5.652, 21.144], [-1.741, -3.287, 21.082], [-5.672, -0.953, 21.117], [-5.655, -10.347, 21.178], [-9.58, -8.01, 21.199], [-10.892, -10.364, 22.09], [-6.96, -8.011, 22.098], [-3.033, -5.661, 22.0], [-6.937, -3.292, 21.982], [-3.038, -0.942, 22.0], [-4.335, -8.026, 23.044], [-8.245, -5.649, 23.016], [-4.303, -3.304, 22.962], [-0.426, -0.961, 22.987], [-8.263, -10.359, 23.082]]}}, {"contact_face": "(110)", "contact_strains_percent": [5.7, -0.3], "area_angstrom2": 92.2, "formula": "Ge52Ir35Sc39Si54", "electron_barrier_eV": 0.51, "hole_barrier_eV": 0.53, "interface_energy_J_per_m2": 0.76, "rough_electron_barriers_at_the_semiconductors_upper_and_lower_faces_from_the_field_in_its_middle_eV": [0.56, 0.46], "k_mesh": [6, 2, 1], "largest_force_eV_per_angstrom": 0.073, "relaxation_settled": true, "thickest_mixed_layer_angstrom": 2.2, "contact_atoms": 74, "contact_atoms_over_3.6_angstrom_from_the_semiconductors": 44, "structure_from_the_learned_potential": {"lattice_angstrom": [[3.921, 3.921, 0.0], [-11.762, 11.762, 0.0], [3.256, -4.735, 38.214]], "species": ["Sc", "Sc", "Sc", "Sc", "Sc", "Sc", "Ir", "Ir", "Ir", "Ir", "Ir", "Ir", "Ir", "Ir", "Sc", "Sc", "Sc", "Sc", "Sc", "Sc", "Ir", "Ir", "Ir", "Ir", "Si", "Si", "Si", "Si", "Sc", "Sc", "Si", "Si", "Ge", "Ge", "Ge", "Ge", "Ge", "Ge", "Si", "Si", "Si", "Si", "Si", "Si", "Ge", "Ge", "Ge", "Ge", "Ge", "Ge", "Si", "Si", "Si", "Si", "Si", "Si", "Ge", "Ge", "Ge", "Ge", "Ge", "Ge", "Si", "Si", "Si", "Si", "Si", "Si", "Ge", "Ge", "Ge", "Ge", "Ge", "Ge", "Si", "Si", "Si", "Si", "Si", "Si", "Ge", "Ge", "Ge", "Ge", "Ge", "Ge", "Si", "Si", "Si", "Si", "Si", "Si", "Ge", "Ge", "Ge", "Ge", "Ge", "Ge", "Si", "Si", "Si", "Si", "Si", "Si", "Ge", "Ge", "Ge", "Ge", "Ge", "Ge", "Si", "Si", "Si", "Si", "Si", "Si", "Ge", "Ge", "Ge", "Ge", "Ge", "Ge", "Si", "Si", "Si", "Si", "Si", "Si", "Sc", "Ge", "Ge", "Ge", "Sc", "Ir", "Sc", "Sc", "Ir", "Ir", "Ge", "Ir", "Sc", "Sc", "Sc", "Ir", "Ir", "Ir", "Ir", "Ir", "Sc", "Ir", "Sc", "Ir", "Sc", "Sc", "Sc", "Sc", "Ir", "Ir", "Ir", "Ir", "Ir", "Ir", "Sc", "Sc", "Sc", "Sc", "Sc", "Sc", "Ir", "Ir", "Ir", "Ir", "Ir", "Ir", "Sc", "Sc", "Sc", "Sc", "Sc", "Sc"], "cartesian_positions_angstrom": [[-4.878, 10.856, -16.203], [-8.087, 11.485, -16.166], [-11.434, 12.026, -16.118], [0.966, 4.797, -16.168], [-2.363, 5.5, -16.15], [-5.53, 6.23, -16.152], [-0.361, 7.442, -16.128], [-3.624, 8.221, -16.131], [-6.826, 8.892, -16.14], [-1.006, 2.831, -16.112], [-6.125, 13.452, -16.074], [-9.459, 13.984, -16.056], [-3.333, 10.576, -14.029], [-0.662, 5.109, -14.03], [-1.979, 7.83, -13.994], [-5.243, 8.584, -13.885], [-2.62, 3.15, -13.87], [0.563, 2.359, -13.869], [-8.356, 9.355, -13.836], [-7.773, 13.779, -13.822], [-3.945, 5.874, -13.835], [-9.59, 11.768, -13.782], [-6.325, 11.271, -13.766], [2.293, 4.453, -13.721], [-11.508, 11.958, -12.17], [-4.605, 11.224, -12.084], [0.606, 4.417, -12.077], [-7.992, 11.607, -12.023], [-2.117, 9.924, -11.839], [-1.848, 5.756, -11.834], [-3.85, 7.632, -11.777], [-4.031, 4.124, -11.775], [0.202, 2.192, -10.681], [-7.799, 13.757, -10.666], [-8.018, 9.559, -10.637], [0.248, 6.076, -10.27], [-4.198, 9.599, -10.26], [-3.935, 5.883, -10.04], [-9.698, 13.777, -9.184], [-5.947, 13.699, -9.145], [-1.668, 2.046, -9.067], [-6.175, 9.71, -9.025], [-2.114, 9.83, -8.885], [-1.827, 5.86, -8.887], [-9.793, 11.782, -7.756], [2.066, 3.939, -7.719], [-5.984, 11.754, -7.703], [-1.849, 3.893, -7.552], [-1.962, 7.844, -7.557], [-5.989, 7.861, -7.53], [-7.964, 7.832, -6.229], [-7.892, 11.764, -6.268], [0.042, 7.842, -6.229], [-3.959, 7.841, -6.222], [0.053, 0.006, -6.276], [0.122, 3.931, -6.239], [-7.841, 9.802, -4.852], [-7.841, 13.722, -4.852], [-3.921, 5.881, -4.852], [-3.921, 9.802, -4.852], [0.0, 1.96, -4.852], [0.0, 5.881, -4.852], [-5.881, 5.881, -3.465], [-5.881, 9.802, -3.465], [1.96, 5.881, -3.465], [-1.96, 5.881, -3.465], [-9.802, 9.802, -3.465], [1.96, 1.96, -3.465], [-5.881, 7.841, -2.079], [-5.881, 11.762, -2.079], [-1.96, 3.921, -2.079], [-1.96, 7.841, -2.079], [-9.802, 11.762, -2.079], [1.96, 3.921, -2.079], [0.0, 7.841, -0.693], [-3.921, 7.841, -0.693], [0.0, 0.0, -0.693], [0.0, 3.921, -0.693], [-3.921, 11.762, -0.693], [-7.841, 11.762, -0.693], [-3.921, 5.881, 0.693], [-3.921, 9.802, 0.693], [0.0, 1.96, 0.693], [0.0, 5.881, 0.693], [-7.841, 9.802, 0.693], [-7.841, 13.722, 0.693], [1.96, 5.881, 2.079], [-1.96, 5.881, 2.079], [-9.802, 9.802, 2.079], [1.96, 1.96, 2.079], [-5.881, 5.881, 2.079], [-5.881, 9.802, 2.079], [-1.96, 3.921, 3.465], [-1.96, 7.841, 3.465], [-9.802, 11.762, 3.465], [1.96, 3.921, 3.465], [-5.881, 7.841, 3.465], [-5.881, 11.762, 3.465], [0.0, 0.0, 4.852], [0.0, 3.921, 4.852], [-3.921, 11.762, 4.852], [-7.841, 11.762, 4.852], [0.0, 7.841, 4.852], [-3.921, 7.841, 4.852], [0.008, 1.986, 6.246], [-0.024, 5.884, 6.285], [-7.833, 9.795, 6.207], [-7.849, 13.745, 6.235], [-3.912, 5.865, 6.261], [-3.904, 9.766, 6.239], [-5.887, 9.693, 7.584], [-9.79, 9.815, 7.573], [-1.951, 9.636, 7.647], [-1.94, 2.141, 7.646], [1.961, 2.105, 7.646], [-1.991, 5.854, 7.726], [-5.881, 11.708, 8.861], [-5.882, 7.682, 8.955], [-9.808, 11.831, 8.896], [1.915, 4.179, 9.051], [-1.89, 7.747, 9.193], [-2.01, 3.961, 9.243], [-7.809, 11.784, 10.252], [-3.976, 11.573, 10.282], [-3.967, 7.431, 10.383], [0.073, 0.222, 10.445], [-0.171, 4.531, 10.775], [0.034, 7.35, 10.791], [1.642, 2.413, 10.969], [-7.271, 13.842, 11.509], [-7.87, 9.712, 11.526], [-4.465, 9.443, 11.525], [1.712, 5.505, 12.912], [-0.146, 3.49, 12.966], [-1.576, 5.967, 12.931], [-4.73, 6.917, 13.021], [-3.721, 4.185, 13.058], [-8.928, 14.481, 13.321], [-2.546, 8.78, 13.184], [-9.588, 9.921, 13.368], [-7.617, 11.853, 13.327], [-4.264, 11.425, 13.315], [-10.866, 12.446, 13.254], [-6.197, 9.409, 13.352], [-3.172, 6.417, 15.248], [0.022, 5.733, 15.24], [-0.758, 1.169, 15.323], [-6.415, 7.018, 15.35], [-1.944, 3.778, 15.263], [-9.254, 12.188, 15.499], [1.213, 3.12, 15.414], [-5.914, 11.595, 15.516], [-4.5, 9.021, 15.473], [-1.163, 8.335, 15.452], [-7.298, 14.159, 15.57], [-7.86, 9.628, 15.593], [-6.147, 9.287, 17.688], [-2.86, 8.665, 17.628], [-9.534, 9.929, 17.73], [-0.383, 3.433, 17.608], [-8.928, 14.529, 17.679], [-3.531, 4.074, 17.617], [-4.2, 11.251, 17.657], [-4.834, 6.711, 17.601], [-7.561, 11.886, 17.719], [1.594, 5.396, 17.586], [-10.865, 12.564, 17.657], [-1.602, 6.039, 17.558], [-6.487, 7.016, 19.865], [-3.217, 6.401, 19.807], [-5.866, 11.533, 19.877], [-0.717, 1.135, 19.846], [-9.227, 12.214, 19.876], [0.004, 5.735, 19.82], [-4.53, 8.979, 19.876], [-1.265, 8.362, 19.836], [-7.846, 9.579, 19.891], [1.253, 3.094, 19.868], [-7.243, 14.164, 19.887], [-1.957, 3.774, 19.843]]}, "structure_relaxed_in_r2scan": {"lattice_angstrom": [[3.921, 3.921, 0.0], [-11.762, 11.762, 0.0], [3.247, -4.766, 38.242]], "species": ["Sc", "Sc", "Sc", "Sc", "Sc", "Sc", "Ir", "Ir", "Ir", "Ir", "Ir", "Ir", "Ir", "Ir", "Sc", "Sc", "Sc", "Sc", "Sc", "Sc", "Ir", "Ir", "Ir", "Ir", "Si", "Si", "Si", "Si", "Sc", "Sc", "Si", "Si", "Ge", "Ge", "Ge", "Ge", "Ge", "Ge", "Si", "Si", "Si", "Si", "Si", "Si", "Ge", "Ge", "Ge", "Ge", "Ge", "Ge", "Si", "Si", "Si", "Si", "Si", "Si", "Ge", "Ge", "Ge", "Ge", "Ge", "Ge", "Si", "Si", "Si", "Si", "Si", "Si", "Ge", "Ge", "Ge", "Ge", "Ge", "Ge", "Si", "Si", "Si", "Si", "Si", "Si", "Ge", "Ge", "Ge", "Ge", "Ge", "Ge", "Si", "Si", "Si", "Si", "Si", "Si", "Ge", "Ge", "Ge", "Ge", "Ge", "Ge", "Si", "Si", "Si", "Si", "Si", "Si", "Ge", "Ge", "Ge", "Ge", "Ge", "Ge", "Si", "Si", "Si", "Si", "Si", "Si", "Ge", "Ge", "Ge", "Ge", "Ge", "Ge", "Si", "Si", "Si", "Si", "Si", "Si", "Sc", "Ge", "Ge", "Ge", "Sc", "Ir", "Sc", "Sc", "Ir", "Ir", "Ge", "Ir", "Sc", "Sc", "Sc", "Ir", "Ir", "Ir", "Ir", "Ir", "Sc", "Ir", "Sc", "Ir", "Sc", "Sc", "Sc", "Sc", "Ir", "Ir", "Ir", "Ir", "Ir", "Ir", "Sc", "Sc", "Sc", "Sc", "Sc", "Sc", "Ir", "Ir", "Ir", "Ir", "Ir", "Ir", "Sc", "Sc", "Sc", "Sc", "Sc", "Sc"], "cartesian_positions_angstrom": [[-4.873, 10.87, -16.188], [-8.087, 11.484, -16.14], [-11.436, 12.033, -16.099], [0.975, 4.809, -16.151], [-2.345, 5.518, -16.164], [-5.534, 6.255, -16.175], [-0.354, 7.459, -16.132], [-3.604, 8.228, -16.143], [-6.83, 8.901, -16.122], [-0.986, 2.85, -16.105], [-6.136, 13.456, -16.056], [-9.458, 13.991, -16.04], [-3.305, 10.536, -14.019], [-0.655, 5.131, -14.026], [-1.975, 7.837, -13.991], [-5.245, 8.563, -13.877], [-2.609, 3.176, -13.864], [0.552, 2.373, -13.821], [-8.356, 9.354, -13.81], [-7.781, 13.746, -13.802], [-3.949, 5.883, -13.899], [-9.663, 11.764, -13.748], [-6.279, 11.242, -13.738], [2.265, 4.441, -13.67], [-11.541, 11.942, -12.147], [-4.57, 11.204, -12.089], [0.577, 4.442, -12.062], [-7.987, 11.601, -12.04], [-2.061, 9.938, -11.822], [-1.89, 5.751, -11.825], [-3.841, 7.679, -11.745], [-4.029, 4.08, -11.756], [0.17, 2.184, -10.685], [-7.815, 13.745, -10.666], [-8.0, 9.568, -10.65], [0.203, 6.06, -10.245], [-4.154, 9.619, -10.241], [-3.932, 5.873, -10.037], [-9.728, 13.763, -9.183], [-5.937, 13.7, -9.155], [-1.697, 2.019, -9.06], [-6.152, 9.732, -9.026], [-2.095, 9.836, -8.843], [-1.846, 5.843, -8.843], [-9.795, 11.774, -7.753], [2.053, 3.922, -7.711], [-5.975, 11.766, -7.701], [-1.87, 3.868, -7.542], [-1.965, 7.839, -7.544], [-5.971, 7.881, -7.526], [-7.95, 7.834, -6.23], [-7.888, 11.764, -6.268], [0.036, 7.837, -6.216], [-3.955, 7.843, -6.209], [0.048, 0.002, -6.276], [0.107, 3.926, -6.236], [-7.841, 9.802, -4.852], [-7.841, 13.722, -4.852], [-3.921, 5.881, -4.852], [-3.921, 9.802, -4.852], [0.0, 1.96, -4.852], [0.0, 5.881, -4.852], [-5.881, 5.881, -3.465], [-5.881, 9.802, -3.465], [1.96, 5.881, -3.465], [-1.96, 5.881, -3.465], [-9.802, 9.802, -3.465], [1.96, 1.96, -3.465], [-5.881, 7.841, -2.079], [-5.881, 11.762, -2.079], [-1.96, 3.921, -2.079], [-1.96, 7.841, -2.079], [-9.802, 11.762, -2.079], [1.96, 3.921, -2.079], [0.0, 7.841, -0.693], [-3.921, 7.841, -0.693], [0.0, 0.0, -0.693], [0.0, 3.921, -0.693], [-3.921, 11.762, -0.693], [-7.841, 11.762, -0.693], [-3.921, 5.881, 0.693], [-3.921, 9.802, 0.693], [0.0, 1.96, 0.693], [0.0, 5.881, 0.693], [-7.841, 9.802, 0.693], [-7.841, 13.722, 0.693], [1.96, 5.881, 2.079], [-1.96, 5.881, 2.079], [-9.802, 9.802, 2.079], [1.96, 1.96, 2.079], [-5.881, 5.881, 2.079], [-5.881, 9.802, 2.079], [-1.96, 3.921, 3.465], [-1.96, 7.841, 3.465], [-9.802, 11.762, 3.465], [1.96, 3.921, 3.465], [-5.881, 7.841, 3.465], [-5.881, 11.762, 3.465], [0.0, 0.0, 4.852], [0.0, 3.921, 4.852], [-3.921, 11.762, 4.852], [-7.841, 11.762, 4.852], [0.0, 7.841, 4.852], [-3.921, 7.841, 4.852], [0.005, 1.984, 6.241], [-0.026, 5.885, 6.287], [-7.827, 9.796, 6.194], [-7.849, 13.748, 6.227], [-3.91, 5.871, 6.253], [-3.898, 9.768, 6.233], [-5.883, 9.704, 7.564], [-9.784, 9.818, 7.542], [-1.948, 9.66, 7.637], [-1.937, 2.142, 7.645], [1.962, 2.1, 7.632], [-1.994, 5.87, 7.719], [-5.885, 11.719, 8.842], [-5.868, 7.712, 8.939], [-9.828, 11.821, 8.88], [1.912, 4.172, 9.044], [-1.877, 7.769, 9.187], [-2.008, 3.97, 9.242], [-7.817, 11.769, 10.227], [-3.969, 11.605, 10.247], [-3.958, 7.455, 10.37], [0.073, 0.192, 10.442], [-0.145, 4.569, 10.752], [0.041, 7.321, 10.788], [1.648, 2.375, 10.956], [-7.275, 13.814, 11.486], [-7.876, 9.721, 11.514], [-4.447, 9.485, 11.486], [1.716, 5.494, 12.958], [-0.133, 3.505, 12.935], [-1.603, 5.977, 12.954], [-4.705, 6.913, 12.996], [-3.701, 4.203, 13.056], [-8.941, 14.457, 13.294], [-2.551, 8.832, 13.133], [-9.593, 9.93, 13.337], [-7.626, 11.854, 13.33], [-4.237, 11.436, 13.296], [-10.899, 12.447, 13.214], [-6.186, 9.42, 13.32], [-3.208, 6.387, 15.308], [0.005, 5.731, 15.253], [-0.735, 1.145, 15.35], [-6.438, 7.012, 15.369], [-1.943, 3.767, 15.268], [-9.236, 12.202, 15.495], [1.216, 3.121, 15.408], [-5.898, 11.588, 15.503], [-4.519, 9.008, 15.462], [-1.195, 8.327, 15.417], [-7.284, 14.163, 15.558], [-7.864, 9.632, 15.593], [-6.156, 9.274, 17.69], [-2.886, 8.641, 17.631], [-9.519, 9.92, 17.733], [-0.376, 3.431, 17.615], [-8.906, 14.526, 17.684], [-3.552, 4.078, 17.602], [-4.209, 11.229, 17.678], [-4.853, 6.69, 17.626], [-7.55, 11.888, 17.719], [1.595, 5.4, 17.594], [-10.853, 12.57, 17.664], [-1.606, 6.037, 17.575], [-6.502, 6.994, 19.899], [-3.234, 6.38, 19.848], [-5.87, 11.523, 19.903], [-0.71, 1.126, 19.859], [-9.207, 12.204, 19.886], [-0.008, 5.726, 19.832], [-4.539, 8.955, 19.906], [-1.282, 8.348, 19.859], [-7.839, 9.56, 19.917], [1.257, 3.092, 19.878], [-7.232, 14.157, 19.91], [-1.969, 3.774, 19.856]]}}], "notes_on_the_results": {"notes": ["in all of its cells the two crystals have mixed, so the interface isn't abrupt: the barrier there is that of the mixed layer found, and not of the contact's own crystal and face, and the interface energy includes the heat of that reaction, as far as this thin cell and short search let it go", "the search could add or remove atoms at the chemical potentials given, as if from a reservoir, and the interface energy includes what that gained; had the two crystals been their only source, with pure elements left over, the same cells would give 0.96 J/m², or less if those elements reacted in turn"]}, "run_times": ["structure search with the learned potential PET-MAD, 4 runs (144 to 185 atoms): 689 to 760 s each on 16 vCPUs (AMD EPYC, Intel Xeon).", "r²SCAN relaxation in our DFT code, 2 runs (180 to 185 atoms): 289 to 379 s each on 16 vCPUs (Intel Xeon).", "r²SCAN single point in our DFT code (185 atoms): 171 s on 60 vCPUs (AMD EPYC).", "r²SCAN single point in our DFT code (180 atoms): 245 s on 60 vCPUs (AMD EPYC)."]}